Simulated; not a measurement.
{"formula": "Al4SbAs3", "space_group": "P-43m", "property": "point defect", "of": {"defect": "Al vacancy"}, "method": {"name": "HSE06 supercell at one k-point, with the atoms held where r²SCAN+rVV10 left them after a search in PBEsol, and corrected for its size", "program": "VASP 6.6.1, with our DFT code for the band gap and the permittivities, our DFT code for the search for higher spins, and pydefect 0.10.1 for the correction", "known_error": "This sort of defect wasn't checked systematically, but donors' levels deeper than 0.1 eV were 0.3 eV from measured ones on average, and anion vacancies' 0.5 eV."}, "notes": ["Charges from +3 to −3 were calculated, in a supercell of 48 atoms whose images lie 10.0 Å apart. There, at one mean-value k-point, away from Γ, VASP relaxed 45 defect structures with PBEsol, and then, with r²SCAN+rVV10, the best at each charge that the defect held. A relaxation stops, often at its first step in the second functional, once it is predicted to gain under 4 meV more in the first or 8 meV in the second, and that gain is counted. One that runs out of steps may have up to 50 meV left. The size correction (after Kumagai and Oba) uses a static permittivity of 10.7.", "At a charge of −1 or above, the vacancy's holes can bond the anions around it in many ways. So further starting structures brought those anions together, or moved one towards the empty site. The most promising new structures, if any, were also relaxed in r²SCAN+rVV10, and count where it finds them clearly lower. A still lower one isn't ruled out.", "The remaining notes are on the crystal's structure and ground state.", "Without spin–orbit coupling, a narrow gap in r²SCAN+rVV10 of a compound of Sb, Te, Hg or Tl can be too wide as well as too narrow.", "With spin–orbit coupling a gap in r²SCAN+rVV10 is usually too narrow, so it needn't be nearer the real one than the gap without."], "caution": "Some of these results are doubtful; see the notes after them.", "structure": {"cell": {"a": 5.79}, "sites": [["Al", "4e", 0.2591, 0.2591, 0.2591], ["Sb", "1a", 0, 0, 0], ["As", "3c", 0, 0.5, 0.5]], "relaxed_in": "r²SCAN+rVV10", "starting_structure": "an ordered model of a disordered alloy, made by putting other elements into a structure from the Materials Project or the Crystallography Open Database and relaxing it with the learned potential PET-OMat"}, "values": {"host_band_gap_eV": 1.36, "stable_charges": [3, 1, -1, -2], "further_charges_may_be_stable": true, "transition_levels": [{"charges": "+3/+1", "above_valence_band_eV": 0.52, "below_conduction_band_eV": 0.83}, {"charges": "+1/-1", "above_valence_band_eV": 0.62, "below_conduction_band_eV": 0.74}, {"charges": "-1/-2", "above_valence_band_eV": 0.95, "below_conduction_band_eV": 0.4}]}, "ground_state": {"method": "r²SCAN+rVV10", "program": "our DFT code", "energy_above_hull_meV_per_atom": 30, "magnetic_order": "none"}, "notes_on_the_results": {"notes": ["VASP then ran HSE06 on seven of the defect's structures and on the perfect cell, with the atoms held. Those are the states that were stable in r²SCAN or might become so, and the hybrid hasn't tested any other charge. The valence-band top is the perfect cell's highest level, moved by r²SCAN's step from its k-point to the true top, and the gap of 1.4 eV is HSE06's by our DFT code. These values leave out spin–orbit coupling, which narrows the ground state's gap by 0.14 eV.", "A hybrid can put a charge's structures and spins in another order than r²SCAN+rVV10 does, and tends to favour bonds between anions. So any other one that r²SCAN+rVV10 had relaxed was to be repeated too, if by r²SCAN+rVV10's differences of energy it would come within 0.2 eV of being stable in HSE06, or within 0.8 eV where it has more such bonds than r²SCAN+rVV10's choice. That added three runs, at a charge of +1, 0 and −1, but none of them changes the stable states.", "As the Fermi level rises through the gap, the defect's charge goes from +3 to +1, then −1, then −2. (+3/+1) lies 0.52 eV above the valence-band top and 0.83 eV below the conduction-band bottom. It takes more than one electron at once, but there the charge +2 lies 0.09 eV higher, so near that a negative U isn't shown. (+1/−1) lies 0.62 eV above the valence-band top and 0.74 eV below the conduction-band bottom. It takes more than one electron at once (negative U), and there the charge 0 lies 0.13 eV higher. (−1/−2) lies 0.95 eV above the valence-band top and 0.40 eV below the conduction-band bottom.", "Counting from the valence-band top, the study from r²SCAN+rVV10's energies, in the same gap, has (+3/+1) at 0.40 eV; (+1/−1) at 0.49 eV; (−1/−2) at 0.98 eV.", "At a charge of −2, with one unpaired electron and 47% of the atoms' spin on one Sb, its 3 nearest As (at first 2.48 Å away) move about 0.15 Å inwards, and its nearest Sb (at first 2.60 Å away) moves about 0.45 Å inwards. At a charge of −1, its 3 nearest As (at first 2.48 Å away) move about 0.1 Å inwards, and its nearest Sb (at first 2.60 Å away) moves about 0.65 Å inwards. At a charge of +1, one Sb atom nearby moves 2.3 Å, into the empty site, and then has 3 As at 2.68 Å. At a charge of +3, one Sb atom nearby moves 2.1 Å, into the empty site, and then has 3 As at 2.68 Å.", "Where a closed shell's last filled and first empty orbitals lay close in energy and were at least partly localised, our DFT code relaxed it in r²SCAN+rVV10 both without spin and as a triplet. For the charge of −1, where they lay 0.45 eV apart, the triplet lies 0.11 eV higher than the closed shell. So the spin at −1 is unsure in r²SCAN+rVV10. Our DFT code then ran HSE06 on both spins, each held at its own structure in r²SCAN+rVV10. In HSE06 the triplet at −1 is 0.11 eV higher than the closed shell. That is too near for HSE06 to settle the spin. No state with opposed spins and no net moment was sought.", "At a charge of +1 and +3 it has in effect become Sb on Al's site beside a vacancy of Sb. No barrier to that change was calculated, so a plain vacancy may persist, with other levels. Only the nearest neighbours are listed, so longer bonds may be left out.", "The closed shell at a charge of −3 didn't come out stable, but may be, since in r²SCAN the size correction and the valence-band top's move to HSE06's come to over two thirds of its level's height."]}, "run_times": {"this_property": ["Our DFT code, r²SCAN single point, 2 runs (8 atoms): 7 s (54 k-points) and 8 s (256 k-points) on 4 vCPUs (AMD EPYC).", "Our DFT code, r²SCAN single point with band energies, 3 runs (8 atoms): from 5 s (54 k-points, bands at 2 k-points) to 8 s (54 k-points, bands at 19 k-points) on 4 vCPUs (AMD EPYC), summing to 19 s.", "Our DFT code, HSE06 single point with band energies (8 atoms, 5×5×5 k-mesh, bands at 1 k-point): 29 s on 16 vCPUs (AMD EPYC).", "Our DFT code, r²SCAN DFPT Γ-point phonons, permittivity and Born charges with their ground state (8 atoms, 108 k-points, 500-point k-mesh for the density and further k-points of its own for the field's response): 20 s on 16 vCPUs (AMD EPYC).", "pydefect, finite-size charge corrections, 60 runs: 2 to 4 s each on 4 vCPUs, summing to 2.2 min.", "Our DFT code, r²SCAN+rVV10 relaxation of a supercell's atoms, to compare its spins, 2 runs (47 atoms, 1 k-point): 40 s (3 steps) and 3.0 min (spin-polarised, 6 steps) on 4 vCPUs (Intel Xeon).", "Our DFT code, HSE06 single point of a supercell, to compare its spins, 2 runs (47 atoms, 1 k-point): 89 s and 89 s (spin-polarised) on 4 vCPUs (Intel Xeon).", "Its runs, timed or not, include those on the perfect crystal, and the semilocal search for the defect's structures."]}}